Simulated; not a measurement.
{"formula": "Li3HoSb2", "space_group": "P-3m1", "property": "point defect", "of": {"defect": "Te on Sb's site"}, "method": {"name": "r²SCAN supercell at one k-point, searched from several starting structures in PBEsol, corrected for its size, and set against HSE06's band edges", "program": "VASP 6.6.1, with our DFT code for the band edges and the permittivity, and pydefect 0.10.1 for the correction", "known_error": "Twenty donors' levels were 0.15 eV from measured ones on average, but the seven deeper than 0.1 eV were 0.4 off and the worst 1.4; formation energies were 0.5 eV off for Schottky and Frenkel pairs, nearly all in halides, and a like calculation of neutral oxygen vacancies was 0.8 eV off; those tests had no host whose gap r²SCAN closes."}, "notes": ["Charges from +1 to −1 were calculated, in a supercell of 54 atoms whose images lie 10.6 Å apart. There, at one mean-value k-point, away from Γ, VASP relaxed ten defect structures with PBEsol, and then, with r²SCAN, the best at each charge that the defect held. A relaxation stops, often at its first step in the second functional, once it is predicted to gain under 4 meV more in the first or 8 meV in the second, and that gain is counted. One that runs out of steps may have up to 50 meV left. The size correction (after Kumagai and Oba) uses a static permittivity of 24 to 27 by axis, from our DFT code's perturbation theory with r²SCAN. That functional gives this crystal next to no gap, so the permittivity is a rough one, from a coarse k-mesh that avoids the points of high symmetry.", "The remaining notes are on the crystal's structure and ground state.", "Ho is calculated as trivalent, with its 4f electrons held in the core, so their moment and levels are left out. Its PAW file is pslibrary's, regenerated with an added f projector that was set by agreement with VASP.", "The ground state's values with spin–orbit coupling are our DFT code's without it, plus the changes that VASP finds in r²SCAN, since our DFT code can't add it with our PAW files that hold 4f electrons in the core."], "caution": "Some of these results are doubtful; see the notes after them.", "values": {"host_band_gap_eV": 0.14, "stable_charges": [1, 0], "transition_levels": [{"charges": "+1/0", "above_valence_band_eV": 0.13, "below_conduction_band_eV": 0.01, "kind": "shallow donor"}], "formation_energy_with_fermi_level_at_valence_band_top_eV": {"+1": 0.19, "0": 0.32}, "formation_energy_with_fermi_level_in_mid_gap_eV": 0.26, "growth_for_these_energies": {"favours_the_defect": "most", "chemical_potentials_from_elements_at_0_K_eV": {"Te": -3.2, "Sb": -2.47}, "in_equilibrium_with": ["solid Li₂Te from the Materials Project", "solid LiHoSb (structure by analogy)"]}}, "structure": {"cell": {"a": 4.519, "c": 7.15}, "sites": [["Li", "1a", 0, 0, 0], ["Li", "2d", "1/3", "2/3", 0.1478], ["Ho", "1b", 0, 0, 0.5], ["Sb", "2d", "1/3", "2/3", 0.7469]], "relaxed_in": "r²SCAN", "starting_structure": "a calculated one from the Materials Project"}, "ground_state": {"method": "r²SCAN", "program": "our DFT code", "energy_above_hull_meV_per_atom": 0, "magnetic_order_without_4f_moments": "none"}, "notes_on_the_results": {"notes": ["Aligned by the mean electrostatic potential, HSE06's valence-band top lies 0.13 eV below r²SCAN's, and its conduction-band bottom 0.01 eV below r²SCAN's, whose gap is 0.02 eV with the supercell's settings. Since its bands meet or nearly do, r²SCAN's edges needn't be the same states as HSE06's, so whatever rests on them is rough. Spin–orbit coupling is left out, and may narrow that gap by up to a few tenths of an eV. The 4f electrons of Ho are held in the core, so any band edge, level or trapping that they would bring is left out. Unless it is said below, a deep level stays put while those edges move, so its depth changes by that edge's shift.", "The level (+1/0) is shallow: no deeper state of its electron was found by a search that began in PBEsol, and a hydrogen-like model with a calculated band mass of 0.32 free-electron masses binds it by under 0.01 eV.", "At a charge of +1, it has 7 Li at 2.73 to 3.27 Å and 3 Ho at 3.23 Å, where Sb had 7 Li at 2.72 to 3.18 Å and 3 Ho at 3.15 Å.", "At a charge of −1 the extra electrons spread widely from each of the search's usual starting structures that settled in PBEsol, whose conduction band lies too low. So four distorted starting structures were relaxed again at a k-point where that band lies 0.09 eV higher. None gave a settled structure with those electrons localised in the gap. A DX centre isn't ruled out.", "With so narrow a gap in r²SCAN the bands are far from parabolic, so the band mass is rough, and so is a shallow level's depth. Only the nearest neighbours are listed, so longer bonds may be left out.", "The remaining notes are on the crystal's structure and ground state.", "The ground state's bands, in r²SCAN, touch or overlap only slightly, and that functional can close a real gap."]}, "run_times": {"this_property": ["Our DFT code, r²SCAN single point, 2 runs (6 atoms): 8 s (100 k-points) and 14 s (384 k-points) on 4 vCPUs (Intel Xeon).", "Our DFT code, HSE06 single point with band energies (6 atoms, 144 k-points, bands at 3 k-points): 39 s on 16 vCPUs (Intel Xeon).", "Our DFT code, r²SCAN single point with band energies (6 atoms, 196 k-points, bands at 4 k-points): 10 s on 4 vCPUs (Intel Xeon).", "Our DFT code, r²SCAN DFPT permittivity and Born charges with their ground state (6 atoms, 75 k-points): 3.1 min on 4 vCPUs (Intel Xeon).", "Our DFT code, r²SCAN DFPT Γ-point phonons with their ground state (6 atoms, 75 k-points): 7.6 min on 4 vCPUs (Intel Xeon).", "pydefect, finite-size charge corrections, 9 runs: 2 s each on 4 vCPUs (Intel Xeon), summing to 18 s.", "Its runs, timed or not, include those on the perfect crystal, and any on an element, but not those behind its hull of competing phases."]}}